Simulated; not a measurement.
{"formula": "MoNi2Pt2", "space_group": "C2/m", "property": "Bader charges", "method": {"name": "r²SCAN, with Bader's analysis of the density", "program": "our DFT code", "known_error": "In our tests on over 100 crystals, our DFT code's and VASP's mean charges of an element differed by 0.01 e in the median, and by about 0.3 e at most, in perchlorates, where our DFT code's match a calculation with all the electrons."}, "notes": ["A Bader charge is not an oxidation state: in a salt it's usually smaller, and in an alloy it also counts how the atoms share the space.", "Our own script averages the atoms' charges, and gives any maximum of the density on a bond between two like atoms of a non-metal or metalloid to those atoms.", "Electrons between the atoms, as in an electride, count as an atom's unless the density has a maximum there.", "The values leave out spin–orbit coupling."], "structure": {"cell": {"a": 8.289, "b": 3.737, "c": 5.952, "beta": 133.5}, "sites": [["Mo", "2a", 0, 0, 0], ["Ni", "4i", 0.3903, 0, 0.1855], ["Pt", "4i", 0.2051, 0, 0.6136]], "relaxed_in": "r²SCAN", "starting_structure": "a calculated one from the Alexandria database"}, "values": {"mean_charges_e": {"Mo": 1.08, "Ni": 0.08, "Pt": -0.62}, "mean_basin_volumes_Å3": {"Mo": 12.4, "Ni": 10.6, "Pt": 16.6}}, "ground_state": {"method": "r²SCAN", "program": "our DFT code", "energy_above_hull_meV_per_atom": 30, "magnetic_order": "none"}, "run_times": {"this_property": ["Our DFT code, r²SCAN single point with Bader charges (5 atoms, 1,296 k-points): 29 s on 4 vCPUs (AMD EPYC)."]}}